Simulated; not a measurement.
{"what": "The passage of one Ag atom through graphene with a six-atom hole (one ring) whose 6 rim atoms are replaced by O.", "series": ["Metals through graphene with a six-atom hole (one ring) whose 6 rim atoms are replaced by O (the metal changes)", "Ag through openings in graphene (the opening changes)"], "method": "Plane-wave PAW DFT in our DFT code, with a smooth cutoff about 540 eV, Gaussian smearing of 0.05 eV, a dipole correction and a search for lower electronic states at each minimum and top. Structures, and every value that names no other method, are from r²SCAN+rVV10 on a shifted 2×2 k-mesh, at its own lattice constant. The values of HSE06+rVV10, rev-vdW-DF2, RPBE are single points at those structures, and not their own minima or saddles. HSE06's rVV10 has our DFT code's own fitted damping. RPBE has no dispersion. Each value under energies includes the change that r²SCAN+rVV10 gave on a shifted 4×4 k-mesh. The periodic cell is neutral, with one guest, and the sheet free-standing, with no substrate, metal film or field. Energies are static, with no zero-point or thermal terms, and with collinear spin and no spin–orbit coupling.", "search": "The learned potential PET-MAD-S 1.6 proposed the structures: it dropped the atom on up to ten spots of each face (or of one, where they're alike) and put it at 16 random places in the sheet, all within 3.4 Å of the defect's middle. The minima and tops given here were then relaxed in r²SCAN+rVV10, with every atom free and the cell fixed, the tops by a climbing elastic band. The atom was also dropped into the widest channel, and straight over the potential's best landing, in r²SCAN+rVV10 itself. The path is the lowest over all those hops, which may be joined through copies by symmetry. Hops that looked far lower than the highest weren't climbed. No path was tried on which the atom stays behind in place of one of the sheet's, so a lower route may exist. The landings and the path were chosen on the coarser k-mesh. In choosing the deepest minimum, one more within 0.15 eV of the lowest was also compared on the finer one.", "lab_check": "The barriers are unchecked, as we found no measured one for a metal's passage through a known opening. Against related measurements, mostly on supported sheets or bulk crystals, r²SCAN+rVV10 missed two of our marks. Taking a top under the free atom's energy plus 0.3 eV as passable, it gave 4 of 5 reported outcomes (3 of them inferred with DFT's help), but not the only one that was blocked, Au at bilayer silica. For K on graphene it gave a binding 46% (0.46 eV) stronger, and a height just over 7% lower, than those on graphite, against marks of 25% and 7%. It met our marks on 6 bond lengths in graphene's holes (1.2% off on average; 4 are EXAFS fits of N-doped carbon powders) and on adatoms' sites and magnetism (5 of 6 right, but not Co's site).", "known_errors": "The search can miss a lower path or minimum. A second one, with other random starts and twice the effort, moved 5 of 58 random cases' barriers by over 0.1 eV: one down by 0.4 eV (53%), and four up by 8 to 14%. Another learned potential led DFT to a barrier over 0.1 eV lower in 2 of 27 (by 4 to 5%), and to such a deeper minimum in 1 of 28 (by 7% of its binding). Cells about twice as large moved 10 barriers by 0.05 eV on average (1.5% of their mean, but 45% of the smallest), and their binding energies by up to 7%, though the cases that depend most on the k-mesh weren't among them. In 4 cases VASP, on the same structures, differed by up to 0.02 eV in the barrier (at most 8%) and up to 0.13 eV in the binding energy (29% of that one).", "definitions": "A minimum counts if the guest has pulled none of the sheet's atoms from its place and lies within 4.2 Å of the defect's axis, or else only where no other was found. A landing is the lowest such one that an atom dropped from that side relaxed into, which can lie within the sheet, or at which the proposed paths stopped at over 0.5 Å from the middle on that side, if the way from there has the same top. A barrier is the path's top over that landing, so it leaves out the energy to get away again afterwards. The binding energy is the free atom's and the empty sheet's, less that of the deepest minimum that counts, which needn't lie on the path. A height is over the sheet's middle plane, as that lies about the atom. The solid metal is fcc Ag.", "empty_sheet": {"cell": "C60O6", "unstrained_lattice_constant_A": 2.455, "faces_are_alike": true, "widest_straight_channel_radius_to_the_nuclei_A": 2.83, "buckling_A": 0.0, "cell_moment_muB": {"r²SCAN+rVV10": 0.0, "HSE06+rVV10": 0.0, "rev-vdW-DF2": 0.0, "RPBE": 0.0}, "work_function_of_the_upper_face_eV": 4.06, "about": "This is the lowest form that was found from starts near the plain cut. One whose atoms have hopped to other sites could be lower.", "largest_move_as_the_opening_relaxed_A": 0.04}, "free_atom_moment_muB": {"r²SCAN+rVV10": 1.0, "HSE06+rVV10": 1.0, "rev-vdW-DF2": 1.0, "RPBE": 1.0}, "energies": {"barrier_from_above_eV": {"r²SCAN+rVV10": 0.1, "HSE06+rVV10": 0.21, "rev-vdW-DF2": 0.17, "RPBE": 0.36}, "binding_energy_eV": {"r²SCAN+rVV10": 0.34, "HSE06+rVV10": 0.22, "rev-vdW-DF2": 0.2, "RPBE": -0.23}, "top_over_the_free_atom_eV": {"r²SCAN+rVV10": -0.24, "HSE06+rVV10": -0.01, "rev-vdW-DF2": -0.03, "RPBE": 0.59}, "deepest_minimum_over_the_solid_metal_eV": {"r²SCAN+rVV10": 2.82}, "top_over_the_solid_metal_eV": {"r²SCAN+rVV10": 2.93}, "deepest_minimum_over_an_adatom_on_the_perfect_sheet_eV": {"r²SCAN+rVV10": -0.07, "HSE06+rVV10": -0.04, "rev-vdW-DF2": -0.04, "RPBE": -0.01}, "top_over_an_adatom_on_the_perfect_sheet_eV": {"r²SCAN+rVV10": 0.04, "HSE06+rVV10": 0.17, "rev-vdW-DF2": 0.13, "RPBE": 0.35}}, "agreement": {"barrier_from_above": "The 4 functionals span 0.26 eV (260% of r²SCAN+rVV10's value), and agree on the sign.", "binding_energy": "The 4 functionals span 0.57 eV (168% of r²SCAN+rVV10's value), and differ in sign.", "top_over_the_free_atom": "The 4 functionals span 0.83 eV (346% of r²SCAN+rVV10's value), and differ in sign."}, "landing_from_above": {"height_A": 1.43, "nearest_neighbours_A": {"O": [3.16, 3.16, 3.17, 3.17, 3.17, 3.17]}, "guest_hirshfeld_moment_muB": 0.82, "guest_bader_charge_e": 0.07, "largest_move_of_a_sheet_atom_A": 0.02, "cell_moment_muB": {"r²SCAN+rVV10": 1.0, "HSE06+rVV10": 1.0, "rev-vdW-DF2": 1.0, "RPBE": 1.0}, "work_function_of_the_upper_face_eV": 3.8}, "top_of_the_path": {"height_A": -0.0, "nearest_neighbours_A": {"O": [2.82, 2.82, 2.82, 2.82, 2.82, 2.82]}, "guest_hirshfeld_moment_muB": 0.4, "guest_bader_charge_e": 0.43, "largest_move_of_a_sheet_atom_A": 0.01, "cell_moment_muB": {"r²SCAN+rVV10": 0.72, "HSE06+rVV10": 0.99, "rev-vdW-DF2": 0.69, "RPBE": 0.62}, "about_the_moments": "On so coarse a k-mesh a hybrid can give a sheet with little or no gap a false moment.", "work_function_of_the_upper_face_eV": 3.33, "energy_of_bending_the_sheet_alone_eV": 0.02}, "path": {"about": "From above to below, in r²SCAN+rVV10, without the finer mesh. Energies count from the landing from above, and the images' include the smearing's entropy.", "steps": [{"minimum_eV": 0.0, "height_A": 1.43, "nearest_neighbours_A": {"O": [3.16, 3.16, 3.17, 3.17, 3.17, 3.17]}}, {"hop": "climbed", "top_eV": 0.13, "images_height_A": [1.43, 0.72, -0.0, -0.44, -0.97, -1.43], "images_eV": [0.0, 0.07, 0.11, 0.1, 0.04, 0.0], "images_cell_moment_muB": [1.0, 0.8, 0.7, 0.8, 0.9, 1.0]}, {"minimum_eV": 0.0, "height_A": -1.43, "nearest_neighbours_A": {"O": [3.16, 3.16, 3.17, 3.17, 3.17, 3.17]}}], "crosses_this_far_from_the_axis_A": 0.0}, "structures": {"about": "Cartesian positions in Å, from r²SCAN+rVV10, of the guest and of 24 of the sheet's atoms about its way.", "cell": [[14.728, 0.0, 0.0], [-7.364, 12.755, 0.0], [0.0, 0.0, 14.0]], "empty": ["C -1.21 3.51 0.00", "O 0.00 2.83 0.00", "C -1.23 4.93 0.00", "C 2.43 -2.80 0.00", "O 2.45 -1.41 0.00", "O 2.45 1.41 0.00", "C 3.64 0.70 0.00", "C 1.21 3.51 0.00", "C 2.43 2.80 0.00", "C 1.23 4.93 0.00", "C 3.64 -0.70 0.00", "C 4.89 -1.40 0.00", "C 4.89 1.40 0.00", "C 3.66 3.53 0.00", "C -3.64 0.70 0.00", "C -2.43 -2.80 0.00", "C -1.21 -3.51 0.00", "C -3.64 -0.70 0.00", "O -2.45 -1.41 0.00", "O -2.45 1.41 0.00", "C -3.66 3.53 0.00", "C -2.43 2.80 0.00", "O 0.00 -2.83 0.00", "C 1.21 -3.51 0.00"], "landing_from_above": ["Ag 0.00 0.01 1.42", "C -1.21 3.51 -0.01", "O 0.00 2.82 -0.02", "C -1.23 4.93 -0.01", "C 2.43 -2.80 0.00", "O 2.45 -1.41 -0.01", "O 2.45 1.41 -0.02", "C 3.64 0.70 0.00", "C 1.21 3.51 -0.01", "C 2.43 2.80 -0.01", "C 1.23 4.93 0.00", "C 3.64 -0.70 0.00", "C 4.89 -1.40 0.00", "C 4.89 1.40 0.00", "C 3.66 3.53 0.00", "C -3.64 0.70 -0.01", "C -2.43 -2.80 0.00", "C -1.21 -3.51 0.00", "C -3.64 -0.70 -0.01", "O -2.45 -1.41 -0.02", "O -2.45 1.41 -0.02", "C -3.66 3.53 0.00", "C -2.43 2.80 -0.01", "O 0.00 -2.82 -0.01", "C 1.21 -3.51 0.00"], "top_of_the_path": ["Ag 0.00 0.00 0.00", "C -1.22 3.51 0.00", "O 0.00 2.82 0.00", "C -1.23 4.94 0.00", "C 2.43 -2.81 0.00", "O 2.44 -1.41 0.00", "O 2.44 1.41 0.00", "C 3.65 0.70 0.00", "C 1.22 3.51 0.00", "C 2.43 2.81 0.00", "C 1.23 4.94 0.00", "C 3.65 -0.70 0.00", "C 4.89 -1.40 0.00", "C 4.89 1.40 0.00", "C 3.66 3.53 0.00", "C -3.65 0.70 0.00", "C -2.43 -2.81 0.00", "C -1.22 -3.51 0.00", "C -3.65 -0.70 0.00", "O -2.44 -1.41 0.00", "O -2.44 1.41 0.00", "C -3.66 3.53 0.00", "C -2.43 2.81 0.00", "O 0.00 -2.82 0.00", "C 1.22 -3.51 0.00"]}, "run_times": ["relaxation with r²SCAN+rVV10 in our DFT code (2 atoms): 4 s on 8 vCPUs (AMD EPYC).", "starting structures, relaxed by the learned potential PET-MAD-S 1.6 (66 atoms): 47 s on 4 vCPUs (AMD EPYC).", "r²SCAN+rVV10 relaxations in our DFT code, with searches for lower electronic states, 11 runs (66 to 67 atoms): 65 to 368 s each on 16 vCPUs (AMD EPYC, Intel Xeon).", "a search for resting places and paths, by the learned potential PET-MAD-S 1.6 (67 atoms): 142 s on 8 vCPUs (AMD EPYC).", "r²SCAN+rVV10 climbing elastic band in our DFT code, with a search for lower electronic states at its top (67 atoms): 789 s on 16 vCPUs (AMD EPYC).", "single points in our DFT code, with searches for lower electronic states, by r²SCAN+rVV10, rev-vdW-DF2, RPBE, 5 runs (1 to 67 atoms): 50 to 460 s each on 16 vCPUs (AMD EPYC, Intel Xeon 6975P-C).", "HSE06+rVV10 single point in our DFT code, started from r²SCAN+rVV10's, with searches for lower electronic states, 4 runs (1 to 67 atoms): 18 to 34 s each on one H200.", "single points in our DFT code, with searches for lower electronic states, by r²SCAN+rVV10 (66 atoms): 72 s on 16 vCPUs (AMD EPYC).", "r²SCAN+rVV10 relaxation of the solid metal in our DFT code (1 atoms): 17 s on 8 vCPUs (AMD EPYC)."]}